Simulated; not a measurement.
{"formula": "SrMgFe(PO4)2", "space_group": "P-1", "property": "infrared spectrum", "method": {"name": "r²SCAN+U (U = 2.5 eV on Fe), from the harmonic vibrations at Γ and the Born charges, with those charges from Berry phases, and with the electronic permittivity in HSE06", "program": "dft", "known_error": "In our tests of r²SCAN on 200 measured infrared and Raman lines of 41 crystals, half of the frequencies were within 1.6% and nine in ten within 7%, soft ones worst, but no intensity was compared with a measurement; none of those tests was on a magnet."}, "notes": ["In our tests HSE06's electronic permittivity was 5% below the measured one in MnO, and 7 to 25% below PBEsol+U's in four oxides.", "By symmetry, the optical modes are 39Ag, seen in Raman spectra alone; and 36Au, seen in infrared spectra alone.", "Only a few kinds of bond are examined in naming a mode's motion, so it may also stretch others.", "The lines are at their harmonic, transverse frequencies. Stability away from Γ wasn't calculated. Intensities are areas, averaged over directions and for a mole of the formula as it's written. A relative one has the largest as 100, and is null where symmetry forbids the line. Only the main shares of the kinetic energy are given.", "The remaining notes are on the crystal's structure and ground state.", "In our tests on oxides, the gap in r²SCAN with a U missed measured ones by 0.5 eV on average, and was about as often too wide as too narrow.", "r²SCAN+U can choose the wrong magnetic order, or give one to a crystal that really has none."], "caution": "Some of these results are doubtful; see the notes after them.", "values": {"infrared_active_lines": 36, "strongest_line_cm-1": 1062, "its_intensity_km_per_mol": 907, "total_intensity_km_per_mol": 8131, "highest_polar_longitudinal_frequency_cm-1": 1170, "lines": [{"frequency_cm-1": 72, "symmetry": "Au", "relative_intensity": 4, "raman_active": false, "kinetic_energy": "O 54%, Mg 18%"}, {"frequency_cm-1": 76, "symmetry": "Ag", "relative_intensity": null, "raman_active": true, "kinetic_energy": "Sr 66%, O 24%"}, {"frequency_cm-1": 97, "symmetry": "Au", "relative_intensity": 13, "raman_active": false, "kinetic_energy": "Sr 59%, O 25%"}, {"frequency_cm-1": 106, "symmetry": "Ag", "relative_intensity": null, "raman_active": true, "kinetic_energy": "O 53%, Sr 22%"}, {"frequency_cm-1": 110, "symmetry": "Ag", "relative_intensity": null, "raman_active": true, "kinetic_energy": "Sr 72%, O 16%"}, {"frequency_cm-1": 125, "symmetry": "Ag", "relative_intensity": null, "raman_active": true, "kinetic_energy": "O 43%, Fe 29%"}, {"frequency_cm-1": 129, "symmetry": "Au", "relative_intensity": 3, "raman_active": false, "kinetic_energy": "Sr 54%, O 24%, Fe 18%"}, {"frequency_cm-1": 132, "symmetry": "Ag", "relative_intensity": null, "raman_active": true, "kinetic_energy": "O 41%, Fe 32%"}, {"frequency_cm-1": 140, "symmetry": "Au", "relative_intensity": 6, "raman_active": false, "kinetic_energy": "Fe 40%, O 39%"}, {"frequency_cm-1": 153, "symmetry": "Ag", "relative_intensity": null, "raman_active": true, "kinetic_energy": "O 71%", "motion": "turns PO₄ groups"}, {"frequency_cm-1": 155, "symmetry": "Ag", "relative_intensity": null, "raman_active": true, "kinetic_energy": "O 36%, Fe 28%, Mg 18%"}, {"frequency_cm-1": 160, "symmetry": "Ag", "relative_intensity": null, "raman_active": true, "kinetic_energy": "Sr 63%, Fe 20%"}, {"frequency_cm-1": 161, "symmetry": "Au", "relative_intensity": 20, "raman_active": false, "kinetic_energy": "Sr 49%, O 32%"}, {"frequency_cm-1": 168, "symmetry": "Au", "relative_intensity": 4, "raman_active": false, "kinetic_energy": "O 40%, Fe 38%"}, {"frequency_cm-1": 175, "symmetry": "Ag", "relative_intensity": null, "raman_active": true, "kinetic_energy": "O 53%, Mg 21%, P 17%"}, {"frequency_cm-1": 183, "symmetry": "Au", "relative_intensity": 3, "raman_active": false, "kinetic_energy": "O 52%, Mg 20%, Sr 16%"}, {"frequency_cm-1": 184, "symmetry": "Ag", "relative_intensity": null, "raman_active": true, "kinetic_energy": "O 39%, Sr 28%, Fe 20%"}, {"frequency_cm-1": 196, "symmetry": "Ag", "relative_intensity": null, "raman_active": true, "kinetic_energy": "O 46%, Fe 37%"}, {"frequency_cm-1": 199, "symmetry": "Au", "relative_intensity": 14, "raman_active": false, "kinetic_energy": "O 79%", "motion": "turns PO₄ groups"}, {"frequency_cm-1": 206, "symmetry": "Au", "relative_intensity": 2, "raman_active": false, "kinetic_energy": "O 76%"}, {"frequency_cm-1": 211, "symmetry": "Ag", "relative_intensity": null, "raman_active": true, "kinetic_energy": "O 56%, Mg 28%"}, {"frequency_cm-1": 218, "symmetry": "Ag", "relative_intensity": null, "raman_active": true, "kinetic_energy": "O 69%, P 16%"}, {"frequency_cm-1": 221, "symmetry": "Au", "relative_intensity": 36, "raman_active": false, "kinetic_energy": "O 44%, Mg 33%", "motion": "stretches Mg–O"}, {"frequency_cm-1": 230, "symmetry": "Au", "relative_intensity": 5, "raman_active": false, "kinetic_energy": "O 59%"}, {"frequency_cm-1": 234, "symmetry": "Ag", "relative_intensity": null, "raman_active": true, "kinetic_energy": "O 66%, P 17%"}, {"frequency_cm-1": 242, "symmetry": "Au", "relative_intensity": 3, "raman_active": false, "kinetic_energy": "O 76%", "motion": "turns PO₄ groups"}, {"frequency_cm-1": 244, "symmetry": "Ag", "relative_intensity": null, "raman_active": true, "kinetic_energy": "O 74%, P 23%"}, {"frequency_cm-1": 255, "symmetry": "Au", "relative_intensity": 11, "raman_active": false, "kinetic_energy": "O 65%, P 18%"}, {"frequency_cm-1": 266, "symmetry": "Ag", "relative_intensity": null, "raman_active": true, "kinetic_energy": "O 56%, Mg 23%"}, {"frequency_cm-1": 267, "symmetry": "Au", "relative_intensity": 24, "raman_active": false, "kinetic_energy": "O 65%, Fe 18%"}, {"frequency_cm-1": 278, "symmetry": "Ag", "relative_intensity": null, "raman_active": true, "kinetic_energy": "O 47%, Fe 34%"}, {"frequency_cm-1": 292, "symmetry": "Au", "relative_intensity": 12, "raman_active": false, "kinetic_energy": "O 71%, Fe 23%", "motion": "turns PO₄ groups"}, {"frequency_cm-1": 316, "symmetry": "Ag", "relative_intensity": null, "raman_active": true, "kinetic_energy": "O 74%", "motion": "turns PO₄ groups"}, {"frequency_cm-1": 327, "symmetry": "Au", "relative_intensity": 14, "raman_active": false, "kinetic_energy": "Mg 57%, O 39%"}, {"frequency_cm-1": 335, "symmetry": "Ag", "relative_intensity": null, "raman_active": true, "kinetic_energy": "Mg 52%, O 38%"}, {"frequency_cm-1": 343, "symmetry": "Ag", "relative_intensity": null, "raman_active": true, "kinetic_energy": "O 69%, Fe 18%"}, {"frequency_cm-1": 348, "symmetry": "Au", "relative_intensity": 14, "raman_active": false, "kinetic_energy": "O 58%, Fe 33%", "motion": "stretches Fe–O"}, {"frequency_cm-1": 365, "symmetry": "Au", "relative_intensity": 25, "raman_active": false, "kinetic_energy": "Mg 51%, O 45%"}, {"frequency_cm-1": 365, "symmetry": "Ag", "relative_intensity": null, "raman_active": true, "kinetic_energy": "O 52%, Mg 44%"}, {"frequency_cm-1": 424, "symmetry": "Ag", "relative_intensity": null, "raman_active": true, "kinetic_energy": "O 98%", "motion": "bends PO₄ groups"}, {"frequency_cm-1": 427, "symmetry": "Au", "relative_intensity": 5, "raman_active": false, "kinetic_energy": "O 94%", "motion": "bends PO₄ groups"}, {"frequency_cm-1": 441, "symmetry": "Ag", "relative_intensity": null, "raman_active": true, "kinetic_energy": "O 92%", "motion": "bends PO₄ groups"}, {"frequency_cm-1": 445, "symmetry": "Au", "relative_intensity": 1, "raman_active": false, "kinetic_energy": "O 97%", "motion": "bends PO₄ groups"}, {"frequency_cm-1": 460, "symmetry": "Ag", "relative_intensity": null, "raman_active": true, "kinetic_energy": "O 88%", "motion": "bends PO₄ groups"}, {"frequency_cm-1": 479, "symmetry": "Au", "relative_intensity": 7, "raman_active": false, "kinetic_energy": "O 76%, Mg 17%", "motion": "bends PO₄ groups"}, {"frequency_cm-1": 486, "symmetry": "Ag", "relative_intensity": null, "raman_active": true, "kinetic_energy": "O 75%", "motion": "bends PO₄ groups"}, {"frequency_cm-1": 498, "symmetry": "Au", "relative_intensity": 2, "raman_active": false, "kinetic_energy": "O 84%", "motion": "bends PO₄ groups"}, {"frequency_cm-1": 545, "symmetry": "Au", "relative_intensity": 10, "raman_active": false, "kinetic_energy": "O 76%, P 23%", "motion": "bends PO₄ groups"}, {"frequency_cm-1": 558, "symmetry": "Ag", "relative_intensity": null, "raman_active": true, "kinetic_energy": "O 76%, P 22%", "motion": "bends PO₄ groups"}, {"frequency_cm-1": 560, "symmetry": "Au", "relative_intensity": 27, "raman_active": false, "kinetic_energy": "O 74%, P 24%", "motion": "bends PO₄ groups"}, {"frequency_cm-1": 567, "symmetry": "Ag", "relative_intensity": null, "raman_active": true, "kinetic_energy": "O 75%, P 25%", "motion": "bends PO₄ groups"}, {"frequency_cm-1": 567, "symmetry": "Au", "relative_intensity": 17, "raman_active": false, "kinetic_energy": "O 73%, P 25%", "motion": "bends PO₄ groups"}, {"frequency_cm-1": 579, "symmetry": "Au", "relative_intensity": 39, "raman_active": false, "kinetic_energy": "O 77%, P 20%", "motion": "bends PO₄ groups"}, {"frequency_cm-1": 583, "symmetry": "Ag", "relative_intensity": null, "raman_active": true, "kinetic_energy": "O 77%, P 20%", "motion": "bends PO₄ groups"}, {"frequency_cm-1": 592, "symmetry": "Ag", "relative_intensity": null, "raman_active": true, "kinetic_energy": "O 84%", "motion": "bends PO₄ groups"}, {"frequency_cm-1": 601, "symmetry": "Ag", "relative_intensity": null, "raman_active": true, "kinetic_energy": "O 77%, P 21%", "motion": "bends PO₄ groups"}, {"frequency_cm-1": 602, "symmetry": "Au", "relative_intensity": 12, "raman_active": false, "kinetic_energy": "O 80%, P 18%", "motion": "bends PO₄ groups"}, {"frequency_cm-1": 633, "symmetry": "Ag", "relative_intensity": null, "raman_active": true, "kinetic_energy": "O 75%, P 21%", "motion": "bends PO₄ groups"}, {"frequency_cm-1": 636, "symmetry": "Au", "relative_intensity": 8, "raman_active": false, "kinetic_energy": "O 76%, P 21%", "motion": "bends PO₄ groups"}, {"frequency_cm-1": 908, "symmetry": "Au", "relative_intensity": 30, "raman_active": false, "kinetic_energy": "O 86%", "motion": "stretches P–O"}, {"frequency_cm-1": 917, "symmetry": "Ag", "relative_intensity": null, "raman_active": true, "kinetic_energy": "O 93%", "motion": "stretches P–O"}, {"frequency_cm-1": 939, "symmetry": "Au", "relative_intensity": 86, "raman_active": false, "kinetic_energy": "O 71%, P 29%", "motion": "stretches P–O"}, {"frequency_cm-1": 941, "symmetry": "Ag", "relative_intensity": null, "raman_active": true, "kinetic_energy": "O 61%, P 39%", "motion": "stretches P–O antisymmetrically"}, {"frequency_cm-1": 959, "symmetry": "Ag", "relative_intensity": null, "raman_active": true, "kinetic_energy": "O 89%", "motion": "stretches P–O"}, {"frequency_cm-1": 967, "symmetry": "Au", "relative_intensity": 45, "raman_active": false, "kinetic_energy": "O 70%, P 29%", "motion": "stretches P–O"}, {"frequency_cm-1": 973, "symmetry": "Au", "relative_intensity": 30, "raman_active": false, "kinetic_energy": "O 80%, P 20%", "motion": "stretches P–O"}, {"frequency_cm-1": 990, "symmetry": "Au", "relative_intensity": 97, "raman_active": false, "kinetic_energy": "O 62%, P 38%", "motion": "stretches P–O antisymmetrically"}, {"frequency_cm-1": 993, "symmetry": "Ag", "relative_intensity": null, "raman_active": true, "kinetic_energy": "O 64%, P 35%", "motion": "stretches P–O antisymmetrically"}, {"frequency_cm-1": 1013, "symmetry": "Ag", "relative_intensity": null, "raman_active": true, "kinetic_energy": "O 67%, P 33%", "motion": "stretches P–O antisymmetrically"}, {"frequency_cm-1": 1062, "symmetry": "Au", "relative_intensity": 100, "raman_active": false, "kinetic_energy": "O 56%, P 44%", "motion": "stretches P–O antisymmetrically"}, {"frequency_cm-1": 1066, "symmetry": "Ag", "relative_intensity": null, "raman_active": true, "kinetic_energy": "O 56%, P 44%", "motion": "stretches P–O antisymmetrically"}, {"frequency_cm-1": 1083, "symmetry": "Ag", "relative_intensity": null, "raman_active": true, "kinetic_energy": "O 59%, P 41%", "motion": "stretches P–O antisymmetrically"}, {"frequency_cm-1": 1084, "symmetry": "Au", "relative_intensity": 75, "raman_active": false, "kinetic_energy": "O 59%, P 41%", "motion": "stretches P–O antisymmetrically"}, {"frequency_cm-1": 1096, "symmetry": "Au", "relative_intensity": 96, "raman_active": false, "kinetic_energy": "O 59%, P 41%", "motion": "stretches P–O antisymmetrically"}, {"frequency_cm-1": 1146, "symmetry": "Ag", "relative_intensity": null, "raman_active": true, "kinetic_energy": "O 57%, P 43%", "motion": "stretches P–O antisymmetrically"}]}, "structure": {"cell": {"a": 5.528, "b": 6.667, "c": 9.347, "alpha": 109.94, "beta": 101.43, "gamma": 98.19}, "sites": [["Sr", "2i", 0.2441, 0.2013, 0.4461], ["Mg", "2i", 0.4978, 0.4084, 0.1498], ["Fe", "2i", 0.1318, 0.8448, 0.0557], ["P", "2i", 0.1123, 0.5774, 0.2671], ["P", "2i", 0.3414, 0.026, 0.8009], ["O", "2i", 0.117, 0.9493, 0.8606], ["O", "2i", 0.1251, 0.416, 0.1039], ["O", "2i", 0.1483, 0.4778, 0.7036], ["O", "2i", 0.1662, 0.8096, 0.2696], ["O", "2i", 0.2486, -0.0025, 0.63], ["O", "2i", 0.3321, 0.5469, 0.3818], ["O", "2i", 0.4577, 0.1138, 0.1825], ["O", "2i", 0.4794, 0.2683, 0.913]], "relaxed_in": "r²SCAN+U (U = 2.5 eV on Fe)", "starting_structure": "a calculated one from the Materials Project"}, "ground_state": {"method": "r²SCAN+U", "program": "dft", "energy_above_hull_meV_per_atom": 8, "magnetic_order": "antiferromagnetic"}, "notes_on_the_results": {"notes": ["The second strongest line, at 990 cm⁻¹, is 97% as strong as the strongest, so a small error could make them change places.", "The Born charges, as means over directions and each element's atoms, are 2.62 for Sr, 2.17 for Mg, 2.28 for Fe, 3.41 for P and −1.73 for O. A line's dipole needn't follow from the mean Born charges, since their principal values run from −2.65 to −1.12 for O."]}, "run_times": {"this_property": ["r²SCAN+U finite-difference Γ-point phonons with their ground state (52 atoms, 3×3×3 k-mesh, spin-polarised): 45 min on 16 vCPUs (AMD EPYC).", "r²SCAN+U single point with Berry-phase polarisation, 79 runs (52 atoms, 3×3×3 k-mesh, spin-polarised): 23 s to 2.2 min each on 16 vCPUs, summing to 84 min.", "HSE06 single point (52 atoms, 8 k-points, spin-polarised): 26 min on 16 vCPUs (Intel Xeon).", "HSE06 DFPT permittivity and Born charges with their ground state (52 atoms, 8 k-points, further k-points of its own for the field's response, spin-polarised): 22 min on 32 vCPUs (AMD EPYC).", "Together these used 53 vCPU-hours."]}}